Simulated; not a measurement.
{"formula": "Sc5Ga2Al", "space_group": "I4/mcm", "property": "magnetic ground state among collinear orders", "method": {"name": "r²SCAN", "program": "dft", "known_error": "On metals with no moment on V to Ni or in an f shell in our tests, it told rightly whether a magnet has a net moment or is an antiferromagnet in 4 of 7, gave moments to 7 of 18 that have no magnetic order, and made weak magnets' moments several times too large. Its competing phases and elements may have used any of our builds. Put on one zero, their energies agreed within 0.13 meV per atom in nine of ten, but about one magnetic run in fifty ended in another state."}, "notes": ["The moments are spins alone, and a site's is that within a sphere whose radius is about 0.4 of its atom's shortest bond.", "A label such as Sc2 counts that element's sites, in the structure's order.", "The polarisation is averaged over about 0.1 eV."], "caution": "Some of these results are doubtful; see the notes after them.", "values": {"magnetic_order": "ferromagnetic", "kind_of_order_is_decided_in_this_method": false, "net_moment_μB_per_formula_unit": 0.83, "magnetisation_T": 0.057, "site_moments_μB": {"Sc2": 0.09}, "spin_polarisation_at_fermi_level_percent": 8, "list_of_orders": [{"order": "parallel spins", "energy_meV_per_magnetic_atom": 0}, {"order": "no moments", "energy_meV_per_magnetic_atom": 4.3}]}, "structure": {"cell": {"a": 7.224, "c": 13.047}, "sites": [["Sc", "4c", 0, 0, 0], ["Sc", "16l", 0.1669, 0.6669, 0.1459], ["Ga", "8h", 0.3727, 0.8727, 0], ["Al", "4a", 0, 0, 0.25]], "relaxed_in": "r²SCAN", "starting_structure": "a calculated one from the Alexandria database"}, "ground_state": {"method": "r²SCAN", "program": "dft", "energy_above_hull_meV_per_atom": 33}, "notes_on_the_results": {"notes": ["By their coarse meshes of k-points, the list's energies can be several meV off.", "The magnetic order is undecided, since the lowest states are too close to rank with confidence. One of them has no moments, and the values are for another. DFT often gives a metal weak moments that the real one lacks, so this one's may not be real.", "No state is clearly lower than this one, of those found from seven collinear starts. The list's distances and energies, per magnetic atom, are from rougher runs with fewer k-points, on the structure relaxed from parallel spins. With the two compared states relaxed and with the full k-points, the best other state lies 3.6 meV per magnetic atom higher. One rougher run, whose opposed spins are slight within the atomic spheres, ended 1.1 meV per magnetic atom below parallel spins, and isn't counted among the other states. The atoms that count as magnetic here are 4/5 of the Sc."]}}